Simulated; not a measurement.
{"material": "amorphous Si₄₄H₃₃N₂₃ at 2.417 g/cm³", "family": "covalent amorphous films", "design": {"base": "Si", "second": "N", "second_percent": 23, "third": "H", "third_percent": 33, "fourth": null, "fourth_percent": 0, "packing": 101}, "nominal_atomic_percent": {"H": 33.0, "N": 23.0, "Si": 44.0}, "method": "One cell of this glass, which learned potentials quenched from the melt and DFT then relaxed. One cell's values scatter about the glass's. Springs hindered gas molecules from forming while it was hot, and where there is Si they also hinder any O from bonding to C or H. The density is an input. So fast a quench leaves far more dangling bonds than a real film has, and the composition may really crystallise or unmix. VASP then calculated the cells in r²SCAN+rVV10 at one k-point, without spin. A cell counts as relaxed if no force is over 0.15 eV/Å. A learned potential proposes how the ions follow a strain or a field, and directions in which it slides are pinned. That can leave one cell's modulus a fifth too high. The moduli are Voigt's averages, an upper bound. Neighbours are counted within 0.4 Å of the sum of their covalent radii but not across four-membered rings, and their means are over the atoms other than hydrogen. The mean bond length averages each kind of bond's median, and leaves out bonds to hydrogen. The formation energy is from the elements' crystals and molecules, whose runs had their own cutoff and k-meshes, with no correction. The electrons' responses are plain r²SCAN's. The spectrum is of independent electrons on a finer mesh, with the empty bands raised by HSE06's shift. The index is at 633 nm, from ε∞ in a finite field, with that spectrum's dispersion. A defect's absorption can pull a cell's index below √ε∞.", "check_against_measurements": {"summary": "Against measurements on deposited films, at their measured densities, this method's mean error, and its root-mean-square error in a change, were: Young's modulus 15% high and 31% (9 cases, and 4 with no value); index 31% high and 76% (10 cases, and 7 with no value); dielectric constant κ 4% low and 23% (13 cases, and 1 with no value). Over amorphous materials of all sorts, they were 1% high and 2% for 50 bond lengths, and 1% high and 13% for 53 coordination numbers. The index did no better than predicting no change. No formation energy or thermal conductivity was compared.", "properties": {"Young's modulus": {"bar": "missed, with an error in a change of 31%, against a bar of 22% and 143% for predicting no change", "least_change_taken_as_resolved": "37%"}, "dielectric constant κ": {"bar": "missed, with an error in a change of 23%, against a bar of 15% and 40% for predicting no change", "least_change_taken_as_resolved": "27%"}, "mean bond length": {"bar": "missed, with an error in a change of 2.7% among films, against a bar of 2% and 22% for predicting no change", "least_change_taken_as_resolved": "4%"}, "mean coordination number": {"bar": "missed, with an error in a change of 13% (15% among films), against a bar of 10% and 69% for predicting no change", "least_change_taken_as_resolved": "17%"}}, "failed": {"refractive index": "an error in a change of 76%, against a bar of 3.5% and 18% for predicting no change"}}, "atoms_in_the_cell": {"H": 44, "N": 30, "Si": 58}, "density_g_per_cm3": 2.417, "youngs_modulus_gpa": 124.258, "mean_coordination": 3.648, "mean_bond_length_angstrom": 1.962, "formation_energy_ev_per_atom": -0.292, "pressure_gpa": 5.159, "bulk_modulus_gpa": 87.812, "shear_modulus_gpa": 49.147, "failures": [], "structure_from_the_learned_potential": {"cubic_cell_side_angstrom": 11.288, "positions_angstrom": {"H": [[7.8, 4.996, 1.639], [4.635, 9.296, 8.993], [2.934, 2.063, 9.488], [9.497, 0.361, 9.902], [8.918, 4.782, 3.97], [4.587, 6.832, 6.587], [4.033, 1.135, 0.536], [8.419, 0.476, 6.536], [2.183, 10.895, 3.457], [8.655, 3.11, 2.587], [8.884, 6.204, 5.888], [10.537, 5.486, 5.008], [1.096, 7.08, 2.024], [9.334, 9.958, 8.507], [2.985, 8.943, 4.872], [3.787, 8.843, 7.02], [9.839, 0.126, 0.963], [5.55, 5.492, 3.024], [7.154, 9.727, 4.774], [8.706, 10.525, 2.934], [3.823, 1.432, 3.455], [3.51, 6.923, 9.723], [0.324, 0.307, 2.249], [8.078, 4.764, 7.484], [6.036, 6.713, 0.325], [6.559, 9.069, 11.008], [1.484, 5.132, 5.458], [1.806, 3.207, 1.392], [1.858, 7.419, 0.072], [11.108, 7.511, 0.091], [1.55, 1.267, 0.386], [8.196, 9.552, 0.096], [2.945, 3.988, 10.78], [0.279, 3.376, 5.859], [3.944, 5.433, 9.234], [4.768, 9.595, 5.197], [1.505, 6.274, 9.573], [6.579, 7.399, 5.789], [7.908, 7.568, 8.242], [5.078, 5.211, 5.138], [4.937, 7.69, 3.618], [3.086, 0.193, 5.023], [9.475, 2.483, 6.192], [0.738, 5.329, 0.472]], "N": [[2.15, 8.821, 9.046], [2.9, 0.274, 7.54], [3.57, 3.907, 3.161], [10.134, 6.216, 2.046], [2.176, 4.223, 8.238], [3.1, 10.998, 10.295], [9.092, 9.392, 10.935], [10.604, 9.102, 1.961], [0.29, 10.958, 8.512], [2.755, 2.563, 5.991], [2.267, 6.779, 7.083], [3.286, 6.427, 4.267], [0.936, 4.922, 3.023], [4.004, 8.555, 0.03], [2.683, 8.565, 2.43], [1.183, 2.258, 3.651], [9.05, 11.05, 6.177], [10.831, 8.171, 9.302], [9.859, 1.301, 3.918], [11.003, 5.717, 7.818], [3.735, 6.138, 1.388], [0.581, 10.131, 11.065], [8.709, 7.118, 8.701], [4.244, 6.232, 9.78], [1.309, 9.434, 6.511], [0.803, 7.509, 4.521], [10.042, 8.317, 6.585], [10.695, 9.932, 4.514], [0.511, 0.788, 5.937], [8.624, 6.564, 11.048]], "Si": [[3.51, 9.379, 9.913], [5.955, 8.45, 2.895], [8.099, 3.144, 10.841], [11.097, 7.537, 1.555], [6.969, 1.849, 7.886], [6.048, 10.171, 5.639], [8.516, 6.284, 1.457], [6.631, 5.114, 7.879], [6.407, 4.663, 5.534], [8.309, 1.905, 3.38], [8.147, 5.831, 4.67], [9.358, 7.892, 10.207], [10.344, 0.197, 5.157], [2.951, 7.62, 1.015], [5.235, 1.923, 0.889], [9.259, 2.471, 7.669], [10.128, 2.966, 0.968], [10.275, 7.273, 7.924], [6.162, 0.05, 9.092], [4.673, 2.575, 3.046], [8.291, 5.499, 9.644], [2.436, 7.92, 4.001], [2.082, 3.364, 9.75], [5.761, 3.715, 10.891], [11.21, 2.877, 10.196], [3.754, 0.638, 9.014], [5.233, 10.578, 2.468], [10.362, 10.101, 0.594], [10.106, 4.402, 8.717], [2.872, 10.311, 2.295], [6.005, 7.252, 7.171], [1.152, 2.3, 5.382], [0.08, 8.737, 5.521], [2.429, 8.462, 7.383], [4.879, 5.82, 0.058], [1.941, 11.131, 0.278], [3.323, 5.928, 5.961], [5.504, 9.013, 0.745], [11.176, 4.919, 1.635], [7.063, 0.525, 1.907], [3.583, 1.04, 6.121], [5.855, 1.115, 6.016], [5.308, 3.332, 8.544], [7.181, 0.961, 10.981], [8.022, 7.659, 3.249], [0.56, 5.773, 4.474], [1.267, 11.06, 7.122], [1.403, 5.763, 8.201], [11.116, 1.621, 2.732], [6.457, 2.644, 4.495], [3.359, 3.803, 7.034], [1.938, 3.552, 2.822], [0.603, 9.514, 9.454], [10.51, 0.979, 9.006], [8.951, 9.624, 7.137], [9.594, 9.386, 3.303], [6.657, 9.43, 7.733], [4.076, 5.534, 2.975]]}}, "structure_relaxed_by_dft": {"cubic_cell_side_angstrom": 11.288, "positions_angstrom": {"H": [[7.829, 4.999, 1.676], [4.628, 9.209, 8.923], [2.357, 1.87, 9.268], [9.527, 0.368, 9.958], [8.936, 4.779, 3.979], [4.54, 6.937, 6.582], [4.151, 1.23, 0.425], [8.418, 0.512, 6.576], [2.259, 10.909, 3.424], [8.692, 3.148, 2.573], [8.865, 6.167, 5.915], [10.562, 5.475, 5.096], [1.144, 7.042, 2.017], [9.288, 9.996, 8.521], [2.951, 8.99, 4.848], [3.763, 8.828, 6.988], [9.905, 0.153, 1.077], [5.571, 5.542, 2.978], [7.162, 9.702, 4.752], [8.692, 10.493, 2.916], [3.814, 1.413, 3.389], [3.455, 6.81, 9.745], [0.383, 0.282, 2.313], [8.02, 4.975, 7.495], [6.032, 6.736, 0.281], [6.577, 8.947, 10.958], [1.517, 5.134, 5.431], [1.822, 3.197, 1.403], [1.836, 7.413, 0.043], [11.156, 7.53, 0.093], [1.629, 1.312, 0.372], [8.241, 9.61, 0.215], [3.11, 3.639, 10.659], [0.301, 3.414, 5.89], [3.95, 5.335, 9.238], [4.742, 9.581, 5.184], [1.513, 6.287, 9.595], [6.651, 7.358, 5.803], [7.864, 7.644, 8.292], [5.06, 5.188, 4.973], [4.981, 7.735, 3.775], [3.117, 0.189, 4.964], [9.421, 2.576, 6.257], [0.747, 5.287, 0.479]], "N": [[2.133, 8.855, 9.032], [2.928, 0.248, 7.511], [3.596, 3.916, 3.174], [10.176, 6.214, 2.065], [2.13, 4.219, 8.211], [3.169, 11.047, 10.237], [9.124, 9.453, 11.022], [10.647, 9.082, 2.0], [0.293, 10.999, 8.535], [2.768, 2.541, 6.0], [2.19, 6.779, 7.074], [3.254, 6.459, 4.224], [0.947, 4.909, 3.045], [3.988, 8.569, 11.277], [2.687, 8.593, 2.38], [1.208, 2.256, 3.686], [9.026, 11.072, 6.202], [10.807, 8.222, 9.344], [9.851, 1.311, 3.931], [10.925, 5.738, 7.911], [3.751, 6.136, 1.353], [0.631, 10.174, 11.092], [8.652, 7.202, 8.776], [4.215, 6.144, 9.787], [1.277, 9.445, 6.518], [0.782, 7.532, 4.51], [10.013, 8.326, 6.613], [10.662, 9.949, 4.54], [0.497, 0.799, 5.956], [8.63, 6.645, 11.131]], "Si": [[3.528, 9.406, 9.859], [5.928, 8.406, 2.878], [8.323, 2.982, 10.745], [11.147, 7.529, 1.556], [6.956, 1.79, 7.897], [6.039, 10.142, 5.604], [8.536, 6.293, 1.527], [6.544, 5.058, 7.872], [6.313, 4.655, 5.542], [8.318, 1.927, 3.341], [8.114, 5.789, 4.7], [9.342, 7.961, 10.269], [10.317, 0.218, 5.191], [2.949, 7.616, 0.969], [5.329, 2.015, 0.873], [9.19, 2.501, 7.745], [10.182, 2.898, 1.035], [10.231, 7.303, 7.979], [6.207, 11.237, 9.06], [4.687, 2.56, 3.033], [8.139, 5.639, 9.718], [2.419, 7.968, 3.955], [2.043, 3.279, 9.683], [6.037, 3.742, 10.843], [11.157, 2.949, 10.229], [3.836, 0.78, 8.965], [5.302, 10.553, 2.393], [10.43, 10.137, 0.658], [9.951, 4.432, 8.841], [2.955, 10.338, 2.252], [5.948, 7.175, 7.117], [1.157, 2.308, 5.415], [0.045, 8.752, 5.546], [2.403, 8.468, 7.376], [4.926, 5.776, 0.031], [2.027, 11.177, 0.238], [3.041, 5.841, 5.856], [5.518, 8.948, 0.704], [11.185, 4.887, 1.647], [7.06, 0.596, 1.829], [3.59, 1.01, 6.093], [5.869, 1.087, 6.005], [5.236, 3.191, 8.567], [7.307, 0.854, 10.888], [8.013, 7.652, 3.307], [0.521, 5.812, 4.434], [1.277, 11.074, 7.138], [1.341, 5.755, 8.235], [11.157, 1.594, 2.781], [6.466, 2.636, 4.494], [3.374, 3.806, 7.029], [1.963, 3.54, 2.841], [0.603, 9.55, 9.478], [10.506, 1.019, 9.04], [8.897, 9.636, 7.152], [9.596, 9.377, 3.315], [6.618, 9.368, 7.683], [4.094, 5.553, 2.949]]}}, "run_times": ["melt and quenches on learned NEPs in LAMMPS, and an anneal on PET-MAD-S 1.6, 6 runs (128 to 132 atoms): 3,506 to 6,059 s each on 4 vCPUs (Intel Xeon).", "r²SCAN+rVV10 relaxation in VASP, 6 runs (128 to 132 atoms): 527 to 978 s each on 16 vCPUs (AMD EPYC, Intel Xeon).", "r²SCAN response to a field in VASP, 4 runs (129 to 132 atoms): 1,289 to 2,078 s each on 16 vCPUs (AMD EPYC).", "r²SCAN+rVV10 force constants in VASP, 4 runs (129 to 132 atoms): 770 to 1,198 s each on 16 vCPUs (AMD EPYC).", "r²SCAN+rVV10 elastic constants in VASP, 6 runs (128 to 132 atoms): 694 to 1,306 s each on 16 vCPUs (AMD EPYC, Intel Xeon).", "HSE06 levels in VASP, 4 runs (129 to 132 atoms): 82 to 207 s each on 16 vCPUs (AMD EPYC, Intel Xeon).", "r²SCAN optical spectrum in VASP, 4 runs (129 to 132 atoms): 323 to 628 s each on 16 vCPUs (AMD EPYC, Intel Xeon)."]}